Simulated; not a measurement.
{"formula": "C18H10FeN6Ni", "space_group": "Pnnm", "property": "one free layer's structure and bands, and the energy to peel it off the crystal", "method": {"name": "r²SCAN+rVV10, with HSE06 for the gap that is marked so", "program": "dft", "known_error": "In our tests its exfoliation energies lay within the wide scatter of measurements for three crystals and 35% under the one measurement for a fourth, the gaps of 11 monolayers were on average a fifth narrower than tunnelling spectra give on a substrate (which itself narrows them), and the ionisation energies of three dichalcogenides were within 0.15 eV of the usual values on a substrate, so that with the narrow gaps their affinities came out 0.4 to 0.6 eV too large, while wide-gap BN's ionisation energy was 1.5 eV too small. Those tests were all without HSE06."}, "notes": ["X lies along the layer's a, and Y along its b.", "The layer's values leave out spin–orbit coupling.", "The shortest contact between the crystal's layers is C–H.", "The layer was relaxed with about 14 Å of vacuum between its images, keeping its symmetry, and wasn't tested for distortions or unstable vibrations. Its cell is converged to about 0.3% by its stress, with any steps made between relaxations in fixed cells.", "The space group and the ground state are the bulk crystal's, as are the sizes of the errors in the later notes, though their warnings about the method hold for the layer too.", "The remaining notes are on the crystal's structure and ground state.", "The gap in r²SCAN+rVV10 is typically 20 to 30% too narrow, by our tests."], "caution": "Some of these results are doubtful; see the notes after them.", "values": {"exfoliation_energy_meV_per_Å2": 27.9, "exfoliation_energy_meV_per_atom": 36, "layer_band_gap_eV": 1.82, "layer_gap_is_direct": null, "layer_least_direct_gap_eV": 1.89, "layer_least_direct_gap_at": "S", "layer_band_gap_hse06_eV": 3.08, "layer_ionisation_energy_eV": 3.79, "layer_electron_affinity_eV": 1.97, "layer_magnetic_order": "none", "layer_thickness_between_outermost_nuclei_Å": 13.69, "layer_strain_when_freed_percent": {"least": -0.3, "greatest": 0.5}, "layer_spacing_in_the_crystal_Å": 8.49, "shortest_contact_between_layers_Å": 2.85}, "structure": {"free_layer": {"layer_group_in_its_standard_setting": "p2/m11", "cell": {"a": 6.786, "b": 6.941, "gamma": 90.0}, "columns": ["element", "x", "y", "height_Å"], "atoms": [["Fe", 0.0, 0.0, 0.0], ["Ni", 0.5, 0.5, 0.0], ["C", 0.7069, 0.0, -6.08], ["C", 0.8295, 0.0, -5.209], ["C", 0.1787, 0.0, -4.597], ["C", 0.9799, 0.0, -4.224], ["C", 0.3205, 0.0, -3.606], ["C", 0.9341, 0.0, -2.861], ["C", 0.263, 0.0, -2.279], ["C", 0.6878, 0.3139, -0.229], ["C", 0.6878, 0.6861, -0.229], ["C", 0.3122, 0.3139, 0.229], ["C", 0.3122, 0.6861, 0.229], ["C", 0.737, 0.0, 2.279], ["C", 0.0659, 0.0, 2.861], ["C", 0.6795, 0.0, 3.606], ["C", 0.0201, 0.0, 4.224], ["C", 0.8213, 0.0, 4.597], ["C", 0.1705, 0.0, 5.209], ["C", 0.2931, 0.0, 6.08], ["N", 0.0724, 0.0, -1.909], ["N", 0.8074, 0.1944, -0.272], ["N", 0.8074, 0.8056, -0.272], ["N", 0.1926, 0.1944, 0.272], ["N", 0.1926, 0.8056, 0.272], ["N", 0.9276, 0.0, 1.909], ["H", 0.5983, 0.0, -6.845], ["H", 0.2181, 0.0, -5.646], ["H", 0.4754, 0.0, -3.858], ["H", 0.7831, 0.0, -2.518], ["H", 0.3698, 0.0, -1.478], ["H", 0.6302, 0.0, 1.478], ["H", 0.2169, 0.0, 2.518], ["H", 0.5246, 0.0, 3.858], ["H", 0.7819, 0.0, 5.646], ["H", 0.4017, 0.0, 6.845]], "relaxed_in": "r²SCAN+rVV10"}, "bulk_crystal": {"cell": {"a": 6.807, "b": 16.982, "c": 6.903}, "sites": [["Fe", "2a", 0, 0, 0], ["Ni", "2c", 0, 0.5, 0], ["C", "4g", 0.0374, 0.249, 0], ["C", "4g", 0.0763, 0.1681, 0], ["C", "4g", 0.1592, 0.7266, 0], ["C", "4g", 0.1938, 0.3041, 0], ["C", "4g", 0.2537, 0.8622, 0], ["C", "4g", 0.3046, 0.7834, 0], ["C", "4g", 0.3241, 0.3522, 0], ["C", "8h", 0.1864, 0.5146, 0.1873], ["N", "4g", 0.0658, 0.8864, 0], ["N", "8h", 0.1921, 0.0159, 0.1945], ["H", "4g", 0.1938, 0.6643, 0], ["H", "4g", 0.2257, 0.1463, 0], ["H", "4g", 0.364, 0.908, 0], ["H", "4g", 0.4379, 0.3954, 0], ["H", "4g", 0.458, 0.7667, 0]], "relaxed_in": "r²SCAN+rVV10", "starting_structure": "a measured one from the Crystallography Open Database"}}, "ground_state": {"method": "r²SCAN+rVV10", "program": "dft", "energy_above_hull_meV_per_atom": 340, "magnetic_order": "none"}, "notes_on_the_results": {"notes": ["The layer's gap comes out indirect, with its valence top at S and its conduction bottom at Y, but by under 0.1 eV, too little for the method to settle.", "In HSE06, by the DFT code, at the same positions and without spin–orbit coupling, the layer's gap is 3.08 eV, indirect by 0.11 eV. If this gap lies between the filled and the empty d levels of Fe, HSE06 may overstate it, since in pyrite it sets such levels over 1 eV farther apart than GW does (Zhang and Jiang, 2021, Front. Chem. 9, 747972). The crystal's gap in HSE06 is 3.29 eV.", "The remaining notes are on the crystal's structure and ground state.", "The crystal's relaxation began in space group P2_12_12 with 72 atoms in the primitive cell, and ended within 0.03 Å of the higher symmetry of space group Pnnm."]}, "run_times": {"this_property": ["r²SCAN+rVV10 single point, 5 runs: from 16 s (36 atoms, 16 k-points, cell with vacuum) to 40 s (72 atoms, 32 k-points) on 16 vCPUs (AMD EPYC), summing to 1.9 min.", "r²SCAN+rVV10 relaxation in a fixed cell, 4 runs (36 atoms, 16 k-points, cell with vacuum): from 26 s (6 steps) to 33 s (8 steps) on 16 vCPUs (AMD EPYC), summing to 2.0 min.", "r²SCAN+rVV10 single point with band energies, 2 runs (36 atoms, 16 k-points, cell with vacuum): 23 s (bands at 29 k-points) and 31 s (bands at 42 k-points) on 16 vCPUs (AMD EPYC).", "HSE06 single point with band energies, 2 runs: 33 s (36 atoms, 9 k-points, bands at 3 k-points, cell with vacuum) and 42 s (72 atoms, 12 k-points, bands at 1 k-point) on 32 vCPUs (AMD EPYC).", "Together these used 1.9 vCPU-hours."]}}